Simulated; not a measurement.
{"formula": "AgMnAuO4", "space_group": "Imma", "property": "band gap and magnetic moments under pressure", "method": {"name": "r²SCAN+U (U = 1.7 eV on Mn), from cells of slightly less and more volume with the shape and atoms relaxed, at 0 K", "program": "dft", "known_error": "In our tests of r²SCAN on nine mostly stiff crystals without moments, the gap's dE/d ln V was on average 1.0 eV from the measured one and its dE/dP 7 meV per GPa, though a soft crystal's error per GPa can be many times that, and those tests say nothing of a magnet's slopes."}, "notes": ["The slopes leave out spin–orbit coupling, which can change them.", "The remaining notes are on the crystal's structure and ground state.", "A non-collinear magnetic order, of which none was calculated, may be lower.", "In our tests on oxides, the gap in r²SCAN with a U missed measured ones by 0.5 eV on average, and was about as often too wide as too narrow.", "r²SCAN+U can choose the wrong magnetic order, or give one to a crystal that really has none."], "structure": {"cell": {"a": 5.666, "b": 6.003, "c": 10.383}, "sites": [["Ag", "4e", 0, 0.25, 0.6152], ["Mn", "4c", 0.25, 0.25, 0.25], ["Au", "4a", 0, 0, 0], ["O", "8h", 0, 0.0458, 0.2612], ["O", "8i", 0.2227, 0.25, 0.058]], "relaxed_in": "r²SCAN+U (U = 1.7 eV on Mn)", "starting_structure": "a calculated one from the Alexandria database"}, "values": {"gap_slope_with_pressure_meV_per_GPa": 16.0, "gap_slope_with_log_volume_eV": -2.05, "least_direct_gap_slope_with_log_volume_eV": -2.04, "log_moment_slope_with_log_volume": 0.47, "hydrostatic_bulk_modulus_GPa": 127}, "ground_state": {"method": "r²SCAN+U", "program": "dft", "energy_above_hull_meV_per_atom": 112, "band_gap_eV": 0.48, "band_gap_with_spin_orbit_eV": 0.5, "magnetic_order": "antiferromagnetic"}, "notes_on_the_results": {"notes": ["With 2% less and more volume (steps of 0.02 in ln V), and the shape and atoms relaxed, in the same magnetic order, the pressure changes by +2.66 and −2.44 GPa, which is a bulk modulus of 127 GPa. Each 1% of volume changes a by 0.38%, b by 0.38% and c by 0.23%.", "The r²SCAN+U gap changes by +41 meV when squeezed and by −41 meV when stretched, so dE/d ln V is −2.05 eV and dE/dP is 16.0 meV per GPa.", "The least direct gap changes by +40 meV when squeezed and by −41 meV when stretched, so its dE/d ln V is −2.04 eV and its dE/dP is 16.0 meV per GPa.", "The integral of the spin density's size, which is 0.48 μB per atom, changes by −0.91% when squeezed and by +0.98% when stretched, so d ln m/d ln V is 0.47."]}, "run_times": {"this_property": ["r²SCAN+U relaxation in a fixed cell, 6 runs (14 atoms, 240 k-points, spin-polarised): from 22 s (4 steps) to 62 s (3 steps) on 16 vCPUs, summing to 3.6 min.", "r²SCAN+U single point with band energies, 3 runs (14 atoms, 240 k-points, bands at 76 k-points, spin-polarised): 13 to 47 s each on 16 vCPUs, summing to 90 s.", "Together these used 82 vCPU-minutes."]}}